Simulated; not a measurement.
{"formula": "Na2LiVF6", "space_group": "P2_1/c", "property": "magnetic ground state among collinear orders", "method": {"name": "r²SCAN+U (U = 1 eV on V)", "program": "dft", "known_error": "On oxides and halides with a U in our tests, it told rightly whether a magnet has a net moment or is an antiferromagnet in 158 of 184, missed measured ordered moments by 0.3 μB on average, and gave an order to 10 of 11 that really have none. Its competing phases and elements may have used any of our builds. Put on one zero, their energies agreed within 0.13 meV per atom in nine of ten, but about one magnetic run in fifty ended in another state."}, "notes": ["The moments are spins alone, and a site's is that within a sphere whose radius is about 0.4 of its atom's shortest bond.", "In our tests on five chlorides and bromides, the gap in r²SCAN with a U was up to 1.5 eV too narrow. We have tested no fluoride, whose gap may be several eV too narrow."], "caution": "Some of these results are doubtful; see the notes after them.", "structure": {"cell": {"a": 5.306, "b": 5.507, "c": 9.219, "beta": 124.46}, "sites": [["Na", "4e", 0.2289, 0.0598, 0.7476], ["Li", "2a", 0, 0, 0], ["V", "2d", 0.5, 0, 0.5], ["F", "4e", 0.1546, 0.198, 0.4499], ["F", "4e", 0.2546, 0.7105, 0.4463], ["F", "4e", 0.356, 0.0325, 0.2551]], "relaxed_in": "r²SCAN+U (U = 1 eV on V)", "starting_structure": "a calculated one from the Alexandria database"}, "values": {"magnetic_order": "ferromagnetic", "kind_of_order_is_decided_in_this_method": false, "net_moment_μB_per_formula_unit": 2.0, "magnetisation_T": 0.21, "site_moments_μB": {"V": 1.53}, "list_of_orders": [{"order": "parallel spins", "energy_meV_per_magnetic_atom": 0}, {"order": "spins opposed in none of the V–V pairs at 5.31 Å, half at 5.37 Å and none at 5.51 Å", "energy_meV_per_magnetic_atom": 0.1}, {"order": "spins opposed in all of the V–V pairs at 5.31 Å, none at 5.37 Å and none at 5.51 Å", "energy_meV_per_magnetic_atom": 0.1}, {"order": "spins opposed in all of the V–V pairs at 5.31 Å, half at 5.37 Å and none at 5.51 Å", "energy_meV_per_magnetic_atom": 0.1}]}, "ground_state": {"method": "r²SCAN+U", "program": "dft", "energy_above_hull_meV_per_atom": 3}, "notes_on_the_results": {"notes": ["By their coarse meshes of k-points, the list's energies can be several meV off.", "The lowest orders that were compared lie within 1 meV per magnetic atom of each other, so in this method the crystal would order only below about 10 K, if at all, unless other pairs of spins couple more strongly.", "Learned potentials relaxed some other structures of this formula and put them higher, and DFT didn't calculate them, so one may still be lower.", "The magnetic order is undecided, since the lowest states are too close to rank with confidence. One of them has opposed spins and no net moment, and the values are for another.", "This is the lowest state found from nine collinear starts. The list's distances and energies, per V, are from rougher runs with fewer k-points, on the structure relaxed from parallel spins. An order that turns over less often, as with two layers up and two down, or unevenly, as with one spin in four, lies closer to parallel spins, at +0.1 meV per V with the full k-points, but isn't counted as the best other state. In the rougher runs, an opposed order at +0.2 meV per V has a gap in r²SCAN+U that is 0.05 eV wider than parallel spins'. The list leaves out further states, from +0.1 up.", "The electrons with a U may settle in several states, and this is the lowest that a search found in this cell."]}}